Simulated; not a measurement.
{"formula": "RbNdMo2O8", "space_group": "Pbcn", "property": "point defect", "of": {"defect": "Ni on Mo's site"}, "method": {"name": "r²SCAN supercell at one k-point, searched from several starting structures in PBEsol, corrected for its size, and set against HSE06's band edges", "program": "VASP 6.6.1, with our DFT code for the band edges and the permittivity, and pydefect 0.10.1 for the correction", "known_error": "Twenty-nine levels of Ti to Cu, nearly all in tetrahedral semiconductors, were 0.2 eV from measured ones on average, but both in gaps of over 3.5 eV were 0.8 too high; formation energies were 0.5 eV off for Schottky and Frenkel pairs, nearly all in halides, and a like calculation of neutral oxygen vacancies was 0.8 eV off."}, "notes": ["Only the nearest neighbours are listed, so longer bonds may be left out.", "The remaining notes are on the crystal's structure and ground state.", "Nd is calculated as trivalent, with its 4f electrons held in the core, so their moment and levels are left out. Its PAW file is pslibrary's, regenerated with an added f projector that was set by agreement with VASP.", "The gap in r²SCAN is usually too narrow, but the 4f levels that are left out, above all Pr's and Tb's, can really lie inside a wide gap, and make the real one narrower still."], "caution": "Some of these results are doubtful; see the notes after them.", "values": {"stable_charges": null, "transition_levels": null, "formation_energy_with_fermi_level_at_valence_band_top_eV": null, "formation_energy_with_fermi_level_in_mid_gap_eV": null}, "structure": {"cell": {"a": 5.184, "b": 19.056, "c": 8.261}, "sites": [["Rb", "4c", 0, 0.2299, 0.25], ["Nd", "4c", 0, 0.9933, 0.25], ["Mo", "8d", 0.0197, 0.3995, 0.5158], ["O", "8d", 0.1034, 0.3156, 0.9748], ["O", "8d", 0.2348, 0.4091, 0.683], ["O", "8d", 0.2205, 0.4015, 0.3431], ["O", "8d", 0.2452, 0.4629, 0.0011]], "relaxed_in": "r²SCAN", "starting_structure": "a measured one from the Crystallography Open Database"}, "ground_state": {"method": "r²SCAN", "program": "our DFT code", "energy_above_hull_meV_per_atom": 0, "magnetic_order_without_4f_moments": "none"}, "notes_on_the_results": {"notes": ["Charges from +2 to −5 were calculated, in a supercell of 96 atoms whose images lie 9.8 Å apart. There, at one mean-value k-point, away from Γ, VASP relaxed 42 defect structures with PBEsol, and then, with r²SCAN, the best at each charge that the defect held. A relaxation stops, often at its first step in the second functional, once it is predicted to gain under 4 meV more in the first or 8 meV in the second, and that gain is counted. One that runs out of steps may have up to 50 meV left. The size correction (after Kumagai and Oba) uses a static permittivity taken as 6.3 to 10.4 by axis. In our DFT code's perturbation theory with r²SCAN a polar vibration is too near zero in frequency to fix the permittivity, and that vibration is taken as real and very soft.", "The band edges are HSE06's, by our DFT code, 5.1 eV apart. Aligned by the mean electrostatic potential, HSE06's valence-band top lies 0.70 eV below r²SCAN's, and its conduction-band bottom 0.36 eV above r²SCAN's, whose gap is 4.07 eV with the supercell's settings. The 4f electrons of Nd are held in the core, so any band edge, level or trapping that they would bring is left out. Unless it is said below, a deep level stays put while those edges move, so its depth changes by that edge's shift.", "The defect's levels aren't settled, since at a charge of −3 a run didn't finish or didn't settle.", "The study goes on without counting those runs of the defect, so none of the numbers below is settled. As the Fermi level rises through the gap, the defect's charge goes from +1 to 0, then −1, then −2, then −4. (+1/0) lies 1.79 eV above the valence-band top and 3.34 eV below the conduction-band bottom. (0/−1) lies 3.22 eV above the valence-band top and 1.91 eV below the conduction-band bottom. (−1/−2) lies 3.33 eV above the valence-band top and 1.80 eV below the conduction-band bottom. (−2/−4) lies 4.32 eV above the valence-band top and 0.81 eV below the conduction-band bottom. It takes more than one electron at once (negative U), and there the charge −3 lies 0.36 eV higher. At a charge of −4 the electron has a wide orbital made of the band's own states, so that electron's energy is counted from the conduction-band bottom, and moves with it from r²SCAN to HSE06.", "At a charge of −4, with two unpaired electrons and 43% of the atoms' spin on one Ni, it has 4 O at 1.74 to 1.94 Å, where Mo had 4 O at 1.72 to 1.84 Å, and lies 0.3 Å off the site, and one O atom has moved 1.5 Å off its site. At a charge of −2, with four unpaired electrons and 54% of the atoms' spin on one Ni, it has 4 O at 1.71 to 1.92 Å, where Mo had 4 O at 1.72 to 1.84 Å, and one O atom has moved 0.8 Å off its site. At a charge of −1, with three unpaired electrons and 62% of the atoms' spin on one Ni, it has 5 O at 1.80 to 2.19 Å, where Mo had 4 O at 1.72 to 1.84 Å (of which 1 O is now 2.78 Å away), and lies 0.7 Å off the site, and one O atom has moved 1.5 Å off its site, and two O have formed a bond of 1.41 Å. At a charge of 0, with two unpaired electrons and 95% of the atoms' spin on one Ni and two O, it has 5 O at 1.82 to 2.00 Å, where Mo had 4 O at 1.72 to 1.84 Å (of which 1 O is now 2.83 Å away), and lies 1.0 Å off the site, and one O atom has moved 1.5 Å off its site, and two O have formed a bond of 1.31 Å. At a charge of +1, with three unpaired electrons and 82% of the atoms' spin on one Ni and two O, it has 5 O at 1.74 to 2.08 Å, where Mo had 4 O at 1.72 to 1.84 Å (of which 1 O is now 2.94 Å away), and lies 1.1 Å off the site, and one O atom has moved 1.5 Å off its site, and two O have formed a bond of 1.26 Å.", "Formation energy, not settled: 3.68 eV with the Fermi level in mid-gap (1.89 eV at the valence-band top and −1.65 eV at the conduction-band bottom), under the conditions of growth that favour the defect most, with chemical potentials, counted from the elements at 0 K, of −1.23 eV for Ni and −6.09 eV for Mo, in equilibrium with O₂ gas at 1000 K and 1 bar, solid Rb₂MoO₄ from the Materials Project, solid NiO from the Materials Project and solid NdNiO₃ from the Materials Project. Where the energy is below zero, the defect would form until it had moved the Fermi level.", "At a charge of −1 the defect can capture a hole from the valence-band top, which frees 3.22 eV. Its luminescence isn't settled, since its levels aren't, so these numbers are only for information. The atoms then move, by 4.4 amu^½ Å in mass-weighted distance, and give 1.34 eV to phonons, so the emission peaks at 1.88 eV. Of that relaxation, 0.29 eV is the correction for the cell's size, mostly for the ions' polarisation beyond it. The motion and its forces are only those within the cell. By the forces that set off that motion, the phonons' mean energy is 61 meV, and so the Huang–Rhys factor is 22. That makes the band 0.67 eV wide at half its height in the cold, and 0.74 eV at 300 K. The two states' parabolas cross 0.66 eV up, which is the classical barrier to capture without light. Any error in HSE06's gap passes into these energies.", "At a charge of −3, −4 and −5 at least one starting structure didn't settle, or rearranged the whole cell, and is left out. Where Ni has a partly filled d or f shell, its levels are less sure, since r²SCAN misplaces such a shell."]}, "run_times": {"this_property": ["Our DFT code, r²SCAN single point (48 atoms, 12 k-points): 31 s on 4 vCPUs (AMD EPYC).", "Our DFT code, HSE06 single point with band energies (48 atoms, 8 k-points, bands at 1 k-point): 2.8 min on 32 vCPUs (AMD EPYC).", "Our DFT code, r²SCAN single point with band energies (48 atoms, 24 k-points, bands at 4 k-points): 17 s on 16 vCPUs (AMD EPYC).", "Our DFT code, r²SCAN DFPT Γ-point phonons, permittivity and Born charges with their ground state (48 atoms, 12 k-points): 29 min on 16 vCPUs (AMD EPYC).", "pydefect, finite-size charge corrections, 43 runs: 2 to 4 s each on 4 vCPUs, summing to 1.8 min.", "Its runs, timed or not, include those on the perfect crystal, and any on an element, but not those behind its hull of competing phases."]}}